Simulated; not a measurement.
{"step": "SiHCl3* → SiHCl2* + Cl*", "covered_by": "F*, 16 in the cell, or 10.1 a nm²", "face": "MnP-type RhSi(011)", "about": "Part of a network of reactions for the thermal atomic layer deposition of RhSi on itself. The slab was cut from the crystal at rev-vdW-DF2's lattice (a = 5.570, b = 3.107, c = 6.393 Å), and is 7.0 Å thick, with its lowest 50% of atoms held and Si outermost. In rev-vdW-DF2 it had the lowest surface energy of 38 endings of 9 low-index faces that aren't polar, each in its smallest cell, at chemical potentials midway between those of the film's equilibria with its two neighbouring solids. In rev-vdW-DF2's tests of this slab with Cl, CO and an adatom, a finer k-mesh than the energies' moved an energy of adsorption by up to 0.02 eV (1.2%), and more held layers by 0.05 eV (3.8%), where the percentages are of those energies' mean size. The film is taken to be this form of the crystal, though it may grow in another, or be amorphous.", "method": "Plane-wave PAW DFT in our DFT code. rev-vdW-DF2 made the structures and vibrations, from starts that learned potentials proposed, and r²SCAN+rVV10, optB88-vdW and RPBE are single points on those structures. optB88-vdW is close kin to rev-vdW-DF2, so their agreement shows little. RPBE has no dispersion, so it binds large fragments too weakly, to the slab and to each other. A star marks what is adsorbed. Energies are electronic, with no zero-point energy unless they say so. PET-MAD ran with D3 dispersion. The slab is Rh48Si48, with its lowest 48 atoms held, in a cell of 1.58 nm² by 25 Å, with a dipole correction. Its k-mesh is 2×2 shifted for structures and 2×2 shifted for energies, which are extrapolated from a Gaussian smearing of 0.2 eV. Each energy had a search for lower electronic states. rev-vdW-DF2's also tested for a magnet, and the other methods have spin only where it found one. In a bond or a structure the slab's atoms are marked (s) and the layer's (l), and z is from the slab's highest atom under the layer alone. Atoms count as bonded within 1.22 times the sum of their covalent radii plus 0.1 Å, and hollows of different stacking aren't told apart. Wavenumbers are with the slab held still, so by the reduced mass the stretch of a bond to one of its atoms is too low, by up to about half where that atom is much the lighter. The layer is held still too, so the stretch of a heavy atom's bond to one of its light atoms can be several times too low. The layer's copies are spectators, and whatever the equation names is added to them. Every structure has that same count, which stay whole on the slab but are arranged anew, and its energy is taken against the layer alone, as its own search arranged it, which needn't be the lowest way. What is added can squeeze the spectators into the rest of a small cell, which can cost more than on a wide face at this coverage. Only a metal atom that is added, bare or in a complex, may bond to spectators, and not if one of its ligands is their like. Any other bond to one counts as another species, and so as another step. Whether such a layer would form, or last at a process's temperature, isn't tested here. Each reactant and product is at its lowest found, in a cell of its own with the whole layer. But SiHCl3* was sought by landing the free molecule, so a lower form may lie behind a barrier. A path may pass through such a form, and the values still count from the given one.", "the_layer_alone_in_rev-vdW-DF2": {"copies_by_their_bonds": {"F to 1 Si": 13, "F to 1 Rh and 1 Si": 3}, "it_rebuilds_the_face": "It moves atoms of the slab by up to about 1.8 Å."}, "search": "The learned potential PET-MAD began 36 scans and 80 guesses with the bonds half made, tried tops in 64 further arrangements of the spectators, and refined the lowest. DFT tried 1 of its lowest paths, and a lower one may exist. Moves between sites, of the spectators too, are taken to be faster than the step.", "known_errors": ["Against 15 barriers of small molecules on Ru, Rh, Ir and NiAl, derived from measurements (three are those of functionals that match molecular beams, one of them RPBE), the mean absolute error was 0.41 eV (46% of the mean size) in rev-vdW-DF2, 0.50 (55%) in r²SCAN+rVV10, 0.35 (39%) in optB88-vdW and 0.16 (18%) in RPBE. On average rev-vdW-DF2 put the 7 from the gas 0.56 eV (77%) too low, the 5 splittings on the surface 0.29 eV (31%) too low and the 3 recombinations 0.28 eV (22%) too high. In rev-vdW-DF2, 29 differences between them of over 0.2 eV (0.87 on average) were 58% off, and 86% had the right sign. So rev-vdW-DF2 missed our pass mark (0.2 eV and 25%, with differences under 50% off and 85% right in sign). RPBE met it. Trends between faces are barely tested. No measured case had a halogen, a precursor or a large ligand, or was on Mo or a silicide.", "That check is of clean faces. Among spectators only two values were checked, water's binding among O on Ru and CO's barrier to burning among O on Rh (with 0.44 of a layer, against the measured 0.5), and the mean absolute error was 0.18 eV (20% of the mean size) in rev-vdW-DF2, 0.33 (37%) in r²SCAN+rVV10, 0.18 (21%) in optB88-vdW and 0.27 (30%) in RPBE. These are too few for a pass.", "A lower arrangement may exist. A fragment that is no step's reactant has seldom had such a start.", "Of 161 random states and tops on covered faces, a search twice as long from another seed found one lower by over 0.1 eV for 29 (18%), by 1.12 eV at most, and only a higher one for 25. It found one for 1 of the 2 that had none.", "In 14 random cases with no spin in the narrower cells, VASP's r²SCAN+rVV10 gave the saddles' heights over their two ends within 0.008 eV of this program's on average (1.0% of their mean size), and 0.04 eV at worst."], "outcome": "The top is a saddle that was converged on DFT's forces, with a negative curvature along its mode. DFT relaxations from its two sides gave the structures before and after it. Those could stop at 0.05 eV/Å, so either may be a shelf and no true minimum.", "top_above_the_reactants_eV": {"covered": {"rev-vdW-DF2": 1.87, "r²SCAN+rVV10": 2.0, "optB88-vdW": 2.01, "RPBE": 2.68, "range": "0.81 eV, 38% of their mean size (0.14 eV without RPBE)"}}, "top_above_the_free_molecule_eV": {"covered": {"rev-vdW-DF2": 1.44, "r²SCAN+rVV10": 1.43, "optB88-vdW": 1.38, "RPBE": 3.33, "range": "1.95 eV, 103% of their mean size (0.06 eV without RPBE)", "signs": "agree"}}, "top_above_the_products_eV": {"covered": {"r²SCAN+rVV10": 3.05, "optB88-vdW": 2.63}}, "reaction_energy_eV": {"covered": {"r²SCAN+rVV10": -1.04, "optB88-vdW": -0.62, "RPBE": -0.02, "signs": "too near zero to tell"}, "clean": {"rev-vdW-DF2": -1.49, "r²SCAN+rVV10": -1.59, "optB88-vdW": -1.37, "RPBE": -1.2}}, "rates": {"about": "By transition-state theory, at kT/h over the highest in free energy of the top and the two sides, with no tunnelling, diffusion or count of equivalent paths. Where two fragments meet, a constant is per site, and is to be multiplied by both coverages. The adsorbate's atoms vibrate harmonically on a rigid slab, with imaginary modes and those under 50 cm⁻¹ raised to that, which understates the entropy of what is loosely bound. They leave out the layer's own vibrations and the entropy of its arrangements.", "°C": [200, 300, 400], "forward": {"rev-vdW-DF2_zero_point_change_to_the_top_eV": -0.03, "rev-vdW-DF2_prefactor_over_the_top_at_300_°C_per_s": "5.5e+11", "log10_rate_constant_per_s": {"rev-vdW-DF2": [-7.9, -4.4, -2.0], "r²SCAN+rVV10": [-9.3, -5.6, -3.0], "optB88-vdW": [-9.3, -5.6, -3.0], "RPBE": [-16.5, -11.5, -8.1], "range": [8.6, 7.1, 6.1], "range_without_RPBE": [1.4, 1.2, 1.0]}}, "backward": {"rev-vdW-DF2_zero_point_change_to_the_top_eV": 0.0, "rev-vdW-DF2_prefactor_over_the_top_at_300_°C_per_s": "8.3e+12", "log10_rate_constant_per_s": {"rev-vdW-DF2": [-15.9, -10.8, -7.3], "r²SCAN+rVV10": [-19.6, -13.9, -9.8], "optB88-vdW": [-15.1, -10.2, -6.7], "RPBE": [-15.8, -10.8, -7.2], "range": [4.5, 3.7, 3.1], "range_without_RPBE": [4.5, 3.7, 3.1]}}, "from_the_gas": {"about": "Of an ideal gas that is trapped at every collision, and then either leaves or takes this step, on 15 sites a nm². It assumes a free way to where the path begins, which may be a ready hole in the layer, so the real chance may be orders of magnitude lower.", "collisions_per_site_and_s_at_10_Pa": [6900.0, 6300.0, 5800.0], "log10_chance_per_collision_if_the_way_in_is_free": {"rev-vdW-DF2": [-20.3, -17.5, -15.5], "r²SCAN+rVV10": [-20.3, -17.4, -15.4], "optB88-vdW": [-19.7, -17.0, -15.0], "RPBE": [-40.5, -34.1, -29.6], "range": [20.8, 17.1, 14.6], "range_without_RPBE": [0.6, 0.5, 0.5]}}}, "in_rev-vdW-DF2": {"apart": {"SiHCl3*": "no bond to the slab", "Cl*": "Cl to 2 Rh and 1 Si", "SiHCl2*": "Si to 2 Rh; H to 1 Rh; Cl to 1 Rh"}, "along_the_path": {"before": {"eV_against_the_top_on_the_structures_mesh": -1.76, "parting_Cl1–Si2_Å": 2.03, "bonded": "no bond to the slab"}, "top": {"eV_against_the_top_on_the_structures_mesh": 0.0, "parting_Cl1–Si2_Å": 2.52, "bonded": "Cl to 1 Rh and 1 Si; Si to 1 Rh; Cl to 1 Rh"}, "after": {"eV_against_the_top_on_the_structures_mesh": -1.32, "parting_Cl1–Si2_Å": 4.11, "bonded": "Cl to 2 Rh and 1 Si; Si to 1 Rh; Cl to 1 Rh"}}, "at_the_top": {"bonds_to_the_slab_Å": {"Cl1–Rh(s)": [2.57], "Cl1–Si(s)": [2.71], "Cl4–Rh(s)": [2.49]}, "own_bonds_Å": {"Cl1–Si2": 2.52, "Si2–H3": 1.48, "Si2–Cl4": 2.2, "Si2–Cl5": 2.1}, "bader_charge_e": -0.18, "bader_charges_e": {"Cl1": -0.51, "Si2": 2.12, "H3": -0.55, "Cl4": -0.58, "Cl5": -0.66}, "work_function_eV": {"the_layer_alone": 6.78, "with_it": 6.64}, "wavenumbers_cm-1": "154i 62 85 103 109 131 160 183 216 255 352 455 642 822 2204", "to_the_nearest_spectators_Å": ["Cl5–F(l) 3.05", "Cl1–F(l) 3.06", "Cl4–F(l) 3.10"]}}, "notes": ["SiHCl3* is bound differently on the clean face (H to 1 Rh), so the two faces' values are of unlike states.", "The clean face's top is no saddle.", "The two faces' tops are bound in unlike ways, so their difference includes a change of path.", "In RPBE the reactant lies above the free molecule at this structure, so barriers and rates from that state mean little there."], "doubts": ["Some of these results are doubtful; see the notes after them."], "notes_on_the_results": {"doubts": ["SiHCl3*, with the layer, moves an atom of the slab by about 1.71 Å, so it doesn't simply lie on the face as that was cut.", "Cl*, with the layer, moves an atom of the slab by about 2.09 Å, so it doesn't simply lie on the face as that was cut.", "In rev-vdW-DF2 1 of 5 starts of Cl* didn't stay as they were. The lowest of those moved an atom of the surface by 2.4 Å, 0.10 eV below the given state, which may be short-lived.", "In rev-vdW-DF2 4 of 5 starts of SiHCl2* on the clean face didn't stay as they were. The lowest of those became SiHCl* + Cl*, 0.38 eV below the given state, which may be short-lived.", "The top, with the layer, moves an atom of the slab by about 1.67 Å, so it doesn't simply lie on the face as that was cut."]}, "run_times": ["a search for a fragment's layers with the learned potential PET-MAD (128 atoms): 7,575 s on 16 vCPUs (AMD EPYC).", "anneals by molecular dynamics, and relaxations with a learned potential, and not DFT (112 atoms): 118 s on one shared H100.", "relaxations with a learned potential, and not DFT (112 atoms): 3 s on one shared H100.", "rev-vdW-DF2 relaxation of a slab in our DFT code, 5 runs (112 atoms): 119 to 319 s each on 16 vCPUs (AMD EPYC, Intel Xeon).", "rev-vdW-DF2 single point on a slab in our DFT code, with a search for lower electronic states, 6 runs (112 to 117 atoms): 35 to 726 s each on 16 vCPUs (AMD EPYC, Intel Xeon).", "a search for a fragment's poses with the learned potential PET-MAD (101 atoms): 666 s on 16 vCPUs (AMD EPYC).", "a search for a step's saddles with the learned potential PET-MAD, 2 runs (101 to 117 atoms): 2,792 to 4,090 s each on 16 vCPUs (AMD EPYC, Intel Xeon).", "a search for a fragment's poses among spectators with the learned potential PET-MAD (117 atoms): 983 s on 16 vCPUs (AMD EPYC).", "rev-vdW-DF2 search for a saddle and its ends in our DFT code, with the learned potential PET-MAD choosing the steps (117 atoms): 2,033 s on 16 vCPUs (Intel Xeon).", "r²SCAN+rVV10 single point on a slab in our DFT code, with a search for lower electronic states, 3 runs (112 to 117 atoms): 165 to 664 s each on 16 vCPUs (AMD EPYC, Intel Xeon).", "optB88-vdW single point on a slab in our DFT code, with a search for lower electronic states, 3 runs (112 to 117 atoms): 30 to 143 s each on 16 vCPUs (AMD EPYC, Intel Xeon).", "RPBE single point on a slab in our DFT code, with a search for lower electronic states, 3 runs (112 to 117 atoms): 31 to 118 s each on 16 vCPUs (AMD EPYC, Intel Xeon).", "rev-vdW-DF2 force constants of an adsorbate by finite differences in our DFT code (117 atoms): 733 s on 16 vCPUs (AMD EPYC)."]}